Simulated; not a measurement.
{"formula": "PtSiS", "space_group": "Pca2_1", "property": "Seebeck coefficient against doping and temperature", "of": {"carriers": "electrons"}, "method": {"name": "Boltzmann equation at a constant relaxation time, on HSE06's bands with spin–orbit coupling, as our own script fitted them to its levels and r²SCAN's", "program": "The DFT code and BoltzTraP2 26.3.1", "known_error": "In our only tests with gaps over 1 eV in r²SCAN, on three oxides and TiCoSb, whose gaps reach 2.2 eV, it fell short of all 14 measured coefficients, typically by a third."}, "notes": ["BoltzTraP2 interpolated the bands from 488 k-points that symmetry leaves distinct, and misses further points near the edges by about 4 meV.", "Each mass is that of one parabolic band with as many electrons and the same conductivity or Seebeck coefficient.", "The values without an axis are for grains of all orientations side by side.", "While one sign of carrier conducts, the coefficient depends on how the relaxation time changes with energy, and not on its length. The second set of values has scattering in proportion to the density of states, which in doped crystals missed measurements by more, nearly always falling short, and sometimes had the wrong sign.", "The highest power factor is sought among the dopings of 10¹⁷ to 10²¹ per cm³ that give the coefficient the carriers' own sign, and leave the Fermi level within 0.5 eV of the gap.", "Doping only moves the Fermi level in the static crystal's bands, which is crude at 10²¹ per cm³. Phonon drag and polarons are left out, and whether the crystal can be so doped or so heated isn't calculated.", "The remaining notes are on the crystal's structure and ground state.", "The gap in r²SCAN is typically 20 to 30% too narrow, by our tests."], "caution": "Some of these results are doubtful; see the notes after them.", "values": {"net_doping_per_cm3": [1e+18, 1e+19, 1e+20, 1e+21], "seebeck_coefficient_microvolt_per_K": {"300 K": [-413, -229, -96, -33], "600 K": [-533, -339, -165, -63], "900 K": [-604, -407, -222, -94]}, "seebeck_coefficient_with_scattering_by_density_of_states_microvolt_per_K": {"300 K": [-328, -147, -50, 27], "600 K": [-442, -250, -93, 29], "900 K": [-510, -314, -135, 10]}, "seebeck_coefficient_by_axis_microvolt_per_K": {"a": {"300 K": [-415, -232, -97, -34], "600 K": [-532, -338, -161, -62], "900 K": [-600, -403, -217, -91]}, "b": {"300 K": [-412, -229, -93, -44], "600 K": [-534, -339, -168, -77], "900 K": [-611, -415, -232, -107]}, "c": {"300 K": [-412, -228, -97, -24], "600 K": [-534, -339, -167, -53], "900 K": [-603, -406, -221, -85]}}, "conductivity_over_relaxation_time_1e18_per_ohm_m_s": {"300 K": [0.097, 0.95, 8.8, 51], "600 K": [0.087, 0.86, 8.0, 47], "900 K": [0.073, 0.73, 6.8, 42]}, "conductivity_over_relaxation_time_by_axis_1e18_per_ohm_m_s": {"a": {"300 K": [0.1, 1.0, 9.7, 49], "600 K": [0.093, 0.93, 8.7, 46], "900 K": [0.077, 0.77, 7.1, 42]}, "b": {"300 K": [0.075, 0.73, 6.7, 45], "600 K": [0.067, 0.66, 6.1, 41], "900 K": [0.057, 0.57, 5.3, 37]}, "c": {"300 K": [0.11, 1.1, 10, 59], "600 K": [0.1, 1.0, 9.3, 54], "900 K": [0.085, 0.84, 7.9, 48]}}, "undoped_seebeck_coefficient_microvolt_per_K": {"900 K": -272}, "undoped_seebeck_coefficient_with_scattering_by_density_of_states_microvolt_per_K": {"900 K": -799}, "undoped_seebeck_coefficient_by_axis_microvolt_per_K": {"a": {"900 K": -323}, "b": {"900 K": -26}, "c": {"900 K": -440}}, "undoped_conductivity_over_relaxation_time_1e18_per_ohm_m_s": {"900 K": 0.00015}, "undoped_conductivity_over_relaxation_time_by_axis_1e18_per_ohm_m_s": {"a": {"900 K": 0.00016}, "b": {"900 K": 0.00014}, "c": {"900 K": 0.00016}}, "undoped_carriers_of_each_sign_per_cm3": {"900 K": 1300000000000000.0}, "fermi_level_above_the_conduction_band_bottom_eV": {"300 K": [-0.05, 0.02, 0.13, 0.38], "600 K": [-0.18, -0.05, 0.1, 0.35], "900 K": [-0.33, -0.15, 0.05, 0.32]}, "conductivity_mass_in_electron_masses": {"300 K": [0.29, 0.3, 0.32, 0.55], "600 K": [0.32, 0.33, 0.35, 0.6], "900 K": [0.39, 0.39, 0.42, 0.67]}, "seebeck_mass_in_electron_masses": {"300 K": [0.53, 0.57, 0.74, 1.1], "600 K": [0.68, 0.69, 0.76, 1.1], "900 K": [0.79, 0.79, 0.83, 1.1]}, "highest_power_factor_over_relaxation_time_1e10_W_per_m_K2_s": {"300 K": 8.1, "600 K": 23, "900 K": 40}, "doping_at_that_power_factor_per_cm3": {"300 K": 9e+19, "600 K": 2e+20, "900 K": 4e+20}, "seebeck_coefficient_at_that_power_factor_microvolt_per_K": {"300 K": -102, "600 K": -136, "900 K": -138}, "gap_of_these_bands_eV": 1.79}, "structure": {"cell": {"a": 5.799, "b": 5.886, "c": 5.746}, "sites": [["Pt", "4a", 0.0119, 0.2383, 0], ["Si", "4a", 0.1074, 0.1322, 0.3893], ["S", "4a", 0.1112, 0.6408, 0.1032]], "relaxed_in": "r²SCAN", "starting_structure": "a calculated one from the Alexandria database"}, "ground_state": {"method": "r²SCAN", "program": "dft", "energy_above_hull_meV_per_atom": 0, "magnetic_order": "none"}, "notes_on_the_results": {"notes": ["The bands are r²SCAN's, corrected by a fit to HSE06's own levels at 38 k-points. Near the edges the fit misses a point that is left out of it by about 4 meV, on average.", "The bands have a gap of 1.79 eV, against a gap of 1.45 eV in r²SCAN with spin–orbit coupling.", "Within 0.3 eV of their bottom, the conduction bands have minima at a point near k = (0.38, 0.5, 0.36) (4 valleys, in one spin–orbit branch) and at a point near k = (0.36, 0.5, 0.33) (4 valleys, in one spin–orbit branch, 0.06 eV higher). Here k is in the reciprocal axes of the conventional cell. Valleys with a barrier of under 15 meV between them count as one. Where the coupling parts the spins, a valley that is named for a point may lie beside it.", "The undoped values hang on the gap, and the coefficient above all on the assumption that electrons and holes have the same relaxation time. At 900 K they hold only for a perfect crystal, since a real one's defects can outnumber so few carriers. At 900 K the coefficient can be tens of μV/K off, since the sums count no state over 18 kT from the Fermi level. At 300 and 600 K the gap is too wide for the sums to give them."]}, "run_times": {"this_property": ["r²SCAN+SOC single point with band energies, 10 runs (12 atoms, 54 k-points): from 9 s (bands at 8 k-points) to 32 s (bands at 88 k-points) on 16 vCPUs (AMD EPYC), summing to 3.9 min.", "Gaussian-process model of a hybrid's correction to the bands, 3 runs: 4 to 5 s each on 4 vCPUs (AMD EPYC), summing to 14 s.", "HSE06+SOC single point with band energies, 2 runs (12 atoms, 3×3×3 k-mesh, light settings): 1.7 min (bands at 12 k-points) and 2.6 min (bands at 18 k-points) on 16 vCPUs (AMD EPYC).", "BoltzTraP2, band interpolation and Boltzmann transport (12 atoms, 24 bands, 488 irreducible k-points): 28 s on 4 vCPUs (AMD EPYC).", "BoltzTraP2, band interpolation and search for valleys (12 atoms, 24 bands, 488 irreducible k-points): 21 s on 4 vCPUs (AMD EPYC).", "Together these used 2.3 vCPU-hours."]}}